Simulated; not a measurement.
{"formula": "Mg4Se3S", "space_group": "Pm-3m", "property": "phonon spectrum", "method": {"name": "harmonic phonons by finite displacements in r²SCAN", "program": "The DFT code for the forces and phonopy 4.13 for the interpolation, with our own scripts for the force constants and sums", "known_error": "In our tests of r²SCAN on insulators without moments, the highest optical frequency at Γ, without any longitudinal shift, was typically 1.3% from the measured one (91 crystals) and the entropy at 298 K 1.2% (62), with nine in ten within about 6 and 4%, but one soft polar mode was 30% too low."}, "notes": ["The force constants are from frozen waves at 10 distinct wavevectors, on a superlattice that is at least 21 Å across.", "The LO–TO splitting is from Born charges and ε∞ found by perturbation theory with r²SCAN.", "The optical frequencies at Γ are without the shift of the longitudinal modes.", "The sums over the modes are given whether or not the crystal survives to each temperature, and leave out anharmonicity and thermal expansion.", "An instability between the calculated wavevectors could be missed, as could a weak one to a uniform strain.", "The Debye temperature is that of a Debye spectrum with the same mean frequency, and can lie far from the usual one, which rests on the sound waves.", "The dispersion's lines are in the reciprocal axes of the conventional cell, and run from Γ up to the wave that doubles the primitive cell. A point with * is interpolated, which is least sure for the lowest branches, and can make a real mode imaginary. At ζ = 0 the longitudinal modes have their shift for that direction.", "The remaining notes are on the crystal's structure and ground state.", "The gap in r²SCAN is typically 20 to 30% too narrow, by our tests."], "caution": "The crystal's structure or ground state is in some doubt; see the notes after the results.", "structure": {"cell": {"a": 5.41}, "sites": [["Mg", "1a", 0, 0, 0], ["Mg", "3c", 0, 0.5, 0.5], ["Se", "3d", 0.5, 0, 0], ["S", "1b", 0.5, 0.5, 0.5]], "relaxed_in": "r²SCAN", "starting_structure": "a calculated one from the Alexandria database"}, "values": {"has_imaginary_modes": false, "highest_frequency_cm-1": 349, "optical_frequencies_at_gamma_cm-1": [92, 92, 92, 93, 93, 93, 124, 124, 124, 197, 197, 197, 210, 210, 210, 222, 222, 222, 237, 237, 237], "highest_longitudinal_frequency_at_gamma_cm-1": 338, "frequencies_at_zone_boundary_cm-1": {"X": [78, 78, 86, 86, 120, 120, 123, 123, 145, 148, 153, 190, 191, 199, 199, 213, 213, 226, 226, 231, 231, 232, 249, 290], "R": [110, 110, 110, 112, 112, 122, 122, 122, 127, 127, 187, 201, 201, 201, 206, 206, 206, 217, 217, 217, 314, 349, 349, 349], "M": [110, 113, 115, 115, 115, 121, 121, 121, 121, 168, 172, 196, 196, 201, 201, 207, 207, 220, 225, 225, 250, 294, 299, 299]}, "dispersion_cm-1": {"(ζ, 0, 0)": {"ζ = 0": [0, 0, 0, 92, 92, 92, 93, 93, 96, 124, 124, 136, 197, 197, 204, 210, 210, 222, 222, 222, 236, 237, 237, 338], "ζ = 1/8*": [27, 27, 44, 93, 93, 97, 97, 102, 107, 124, 124, 145, 198, 198, 206, 211, 211, 222, 222, 225, 234, 236, 236, 333], "ζ = 1/4": [51, 51, 86, 92, 92, 107, 107, 122, 124, 124, 130, 167, 198, 198, 208, 212, 212, 223, 223, 229, 231, 235, 235, 321], "ζ = 3/8*": [69, 69, 90, 90, 115, 115, 123, 124, 124, 141, 150, 185, 199, 199, 199, 212, 212, 225, 225, 232, 232, 232, 239, 302], "ζ = 1/2": [78, 78, 86, 86, 120, 120, 123, 123, 145, 148, 153, 190, 191, 199, 199, 213, 213, 226, 226, 231, 231, 232, 249, 290]}, "(ζ, ζ, 0)": {"ζ = 0": [0, 0, 0, 92, 92, 92, 93, 93, 96, 124, 124, 136, 197, 197, 204, 210, 210, 222, 222, 222, 236, 237, 237, 338], "ζ = 1/8*": [36, 39, 63, 96, 98, 98, 100, 104, 116, 124, 127, 152, 198, 199, 204, 208, 211, 223, 223, 228, 234, 235, 236, 335], "ζ = 1/4": [71, 73, 105, 108, 110, 113, 113, 124, 125, 133, 148, 189, 199, 199, 202, 205, 214, 222, 222, 224, 232, 249, 249, 330], "ζ = 3/8*": [97, 98, 112, 116, 117, 121, 123, 127, 128, 153, 161, 196, 200, 201, 202, 208, 213, 217, 225, 228, 233, 273, 281, 317], "ζ = 1/2": [110, 113, 115, 115, 115, 121, 121, 121, 121, 168, 172, 196, 196, 201, 201, 207, 207, 220, 225, 225, 250, 294, 299, 299]}, "(ζ, ζ, ζ)": {"ζ = 0": [0, 0, 0, 92, 92, 92, 93, 93, 96, 124, 124, 136, 197, 197, 204, 210, 210, 222, 222, 222, 236, 237, 237, 338], "ζ = 1/8*": [44, 44, 78, 98, 99, 99, 110, 110, 118, 128, 128, 159, 198, 198, 205, 208, 208, 219, 229, 229, 232, 237, 237, 337], "ζ = 1/4": [82, 82, 108, 112, 112, 123, 123, 136, 142, 142, 144, 194, 197, 197, 205, 205, 211, 221, 224, 224, 228, 269, 269, 342], "ζ = 3/8*": [105, 105, 111, 120, 120, 126, 126, 129, 129, 138, 170, 199, 199, 199, 204, 204, 206, 218, 220, 220, 286, 321, 321, 344], "ζ = 1/2": [110, 110, 110, 112, 112, 122, 122, 122, 127, 127, 187, 201, 201, 201, 206, 206, 206, 217, 217, 217, 314, 349, 349, 349]}}, "density_of_states": {"bin_width_cm-1": 20, "percent_of_modes": [0, 0, 1, 2, 6, 14, 16, 6, 1, 9, 19, 12, 3, 2, 2, 2, 3, 0]}, "mean_frequency_cm-1": 178, "mean_frequency_by_element_cm-1": {"Mg": 203, "Se": 139, "S": 194}, "debye_temperature_of_the_mean_frequency_K": 342, "widest_gap_cm-1": 0, "zero_point_energy_meV_per_atom": 33.1, "vibrational_free_energy_meV_per_atom": {"50 K": 33, "100 K": 30, "200 K": 13, "298 K": -15, "600 K": -142, "1000 K": -370}, "vibrational_entropy_J_per_K_mol_atoms": {"50 K": 2.3, "100 K": 9.4, "200 K": 22.4, "298 K": 31.4, "600 K": 48.2, "1000 K": 60.8}, "isochoric_heat_capacity_J_per_K_mol_atoms": {"50 K": 5.9, "100 K": 15.0, "200 K": 21.5, "298 K": 23.3, "600 K": 24.5, "1000 K": 24.8}, "isochoric_specific_heat_at_298_K_J_per_g_K": 0.509, "mean_on_site_force_constant_N_per_m": {"Mg": 65, "Se": 101, "S": 75}, "rms_displacement_along_one_axis_at_298_K_Å": {"Mg": 0.109, "Se": 0.084, "S": 0.092}, "rms_displacement_along_one_axis_at_0_K_Å": {"Mg": 0.063, "Se": 0.042, "S": 0.054}}, "ground_state": {"method": "r²SCAN", "program": "dft", "energy_above_hull_meV_per_atom": 24, "magnetic_order": "none"}, "notes_on_the_results": {"notes": ["The zone's boundary is listed only where a wave doubles the cell. The softest mode there has 76% of its kinetic energy on Se and 24% on Mg, and moves the atoms mostly across the wavevector.", "The spectrum has no gap wider than 6 cm⁻¹.", "The remaining notes are on the crystal's structure and ground state.", "Another structure of this formula, one from Alexandria in space group Pmn2_1, lies 16 meV per atom below the crystal."]}, "run_times": {"this_property": ["r²SCAN single point, 5 runs (8 atoms, 128 k-points): 9 to 26 s each on 4 vCPUs (AMD EPYC), summing to 1.9 min.", "r²SCAN single point, 26 runs: from 12 s (16 atoms, 64 k-points) to 46 s (32 atoms, 32 k-points) on 16 vCPUs (AMD EPYC), summing to 12 min.", "r²SCAN DFPT permittivity and Born charges with their ground state (8 atoms, 5×5×5 k-mesh, further k-points of its own for the field's response): 18 s on 4 vCPUs (AMD EPYC).", "phonopy, phonon spectrum and thermal properties from given force constants (8 atoms): 2 s on 4 vCPUs (Intel Xeon).", "phonopy, phonon density of states from given force constants (8 atoms): 2 s on 4 vCPUs (Intel Xeon).", "phonopy, phonon dispersion from given force constants (8 atoms): 1 s on 4 vCPUs (Intel Xeon).", "Together these used 3.3 vCPU-hours."]}}